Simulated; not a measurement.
{"material": "Pnma GeSe(001) on C2/c Y₂MoO₆(100)", "family": "junctions of semiconductors and insulators", "design": {"substrate": "Y2MoO6", "film": "GeSe", "fit": 1}, "method": "One abrupt interface between two stoichiometric slabs in vacuum, at 0 K, with the film strained to the substrate. Indices are on the axes of each space group's standard setting. Each crystal was relaxed beforehand in r²SCAN+rVV10 in VASP. The learned potential PET-MAD ranked its faces and endings, and with D3 chose the arrangement, and but for magnetic metals and some other magnets set the film's thinning and inner displacements and each slab's far face, which DFT holds as they are. r²SCAN+rVV10 in our DFT code (PAW, 480 eV, dipole correction) relaxed up to 6 Å on each side of the interface, and the same atoms of each slab alone, for up to three pairs of endings. The values are those of the pair with the highest work of separation less the cost of its two cuts, which is the potential's less what the bare slabs gain in DFT. Band edges are those of the unstrained bulk crystals in HSE06, plus any spin–orbit shift from r²SCAN in VASP, lined up by the atoms' potentials in each slab's middle, and followed to the interface along any field there.", "check_against_measurements": {"summary": "The valence offsets were compared with published measurements on 103 pairs, whatever face was measured, and the conduction offsets on 40, many of them derived from measured gaps. They were 0.91 and 0.93 eV off (root mean square). Half of the valence offsets were within 0.38 eV, but 19 missed by over 1 eV, and the worst by 3.9 eV. Sorted afterwards, those with a face that is said to be made neutral by a partly filled plane, or with a warning of a field, did no better than predicting no change, and those with a gap of over 6 eV were about 1.2 eV off. The work and the dipole are unchecked. About a fifth of the library was added after this comparison: most of its magnets, ordered alloys and semimetals, every crystal of over 24 atoms, and those with Pr, Nd or a noble gas.", "properties": {"valence offset": {"bar": "missed, with a mean error in a change of 0.92 eV, against a bar of 0.35 and 1.76 for predicting no change", "least_change_taken_as_resolved": "0.95 eV"}, "conduction offset": {"bar": "missed, with a mean error in a change of 0.70 eV, against a bar of 0.35 and 1.42 for predicting no change", "least_change_taken_as_resolved": "0.95 eV"}}}, "warnings": ["Only those faces of Y₂MoO₆ that have small cells were tried, so it may have one of lower energy.", "Nothing tests how far the two crystals would react in time, or whether this interface could be grown. Other faces, endings or oxygen contents can give very different values."], "caution": "Some of these results are doubtful; see the notes after them.", "substrate": {"formula": "Y2MoO6", "space_group": "C2/c", "lattice_lengths_A": [16.307, 10.98, 5.335], "face": "(100)", "cells_in_the_ending": 1, "outer_planes_before_relaxing": "O₄, Y₂Mo₂ at 1.1 Å, O₄ at 2.1 Å, O₄ at 2.5 Å", "on_the_relaxed_bare_face": "each element's outermost atom lies at a depth of 0.0 Å for O, 1.1 Å for Mo and 1.3 Å for Y", "hse06_gap_eV": 3.33, "r2scan_rvv10_gap_without_spin_orbit_coupling_eV": 2.3, "spin_orbit_coupling_included": true, "bare_ionisation_energy_eV": 6.96, "bare_electron_affinity_eV": 3.63}, "film": {"formula": "GeSe", "space_group": "Pnma", "lattice_lengths_A": [10.904, 3.785, 4.571], "face": "(001)", "cells_in_the_ending": 1, "outer_planes_before_relaxing": "Ge, Se₂ at 1.8 Å, Ge at 2.3 Å", "on_the_relaxed_bare_face": "each element's outermost atom lies at a depth of 0.0 Å for Ge and 1.3 Å for Se", "note": "The lattice lengths are the unstrained crystal's, and the bare levels the strained film's.", "hse06_gap_eV": 1.33, "r2scan_rvv10_gap_without_spin_orbit_coupling_eV": 1.04, "spin_orbit_coupling_included": true, "bare_ionisation_energy_eV": 4.87, "bare_electron_affinity_eV": 3.54}, "fit": "3 cells of GeSe(001) on 2 of Y₂MoO₆(100), with [100] along [001], in 117.2 Å² and 336 atoms; the film is strained by −2.1% and −3.3% in the plane and +3.5% along its normal", "values": {"valence_offset_eV": 2.63, "conduction_offset_eV": 0.63, "work_of_separation_J_per_m2": 0.5, "shortest_distance_across_A": 1.95, "interface_dipole_eV": 0.55, "alignment": "staggered (type II), with the lower conduction edge in Y₂MoO₆ and the higher valence edge in GeSe"}, "standard_errors": {}, "definitions": {"valence_offset_eV": "The film's valence edge less the substrate's.", "conduction_offset_eV": "The film's conduction edge less the substrate's.", "work_of_separation_J_per_m2": "The energy to part the interface into two relaxed slabs, with the film still strained.", "shortest_distance_across_A": "The shortest distance between an atom of the substrate and one of the film.", "interface_dipole_eV": "How far joining raises the film's levels against the substrate's, from where a common vacuum level puts them."}, "search": ["the learned potential PET-MAD, with D3's dispersion, relaxed 32 placings, and has a work of separation of 0.51 J/m² for this one", "Y₂MoO₆ ends, before relaxing and in one cell of its face, in O₄, Y₂Mo₂ at 1.1 Å, O₄ at 2.1 Å, O₄ at 2.5 Å", "GeSe ends, before relaxing and in one cell of its face, in Ge, Se₂ at 1.8 Å, Ge at 2.3 Å"], "other_endings": [], "bonding": "shortest distance across 1.95 Å (Ge–O, the film's atom first); contacts within 1.17 times their covalent radii and 0.7 Å of both atoms' shortest: Ge–O 2.6 per nm² at 1.95–2.02 Å, Se–Y 2.6 per nm² at 2.92–3.52 Å", "structure": {"cell_A": [[10.67, 0.0, 0.0], [0.0, 10.98, 0.0], [0.0, 0.0, 61.44]], "symbols": "O O O O Y Y Mo Mo O O O O O O O O Y Y Y Y O O O O O O O O Mo Mo Y Y O O O O O O O O Y Y Mo Mo O O O O O O O O Y Y Y Y O O O O O O O O Mo Mo Y Y O O O O O O O O Y Y Mo Mo O O O O O O O O Y Y Y Y O O O O O O O O Mo Mo Y Y O O O O O O O O Y Y Mo Mo O O O O O O O O Y Y Y Y O O O O O O O O Mo Mo Y Y O O O O O O O O Y Y Mo Mo O O O O O O O O Y Y Y Y O O O O O O O O Mo Mo Y Y O O O O O O O O Y Y Mo Mo O O O O O O O O Y Y Y Y O O O O O O O O Mo Mo Y Y O O O O Ge Se Se Ge Ge Se Se Ge Ge Se Se Ge Ge Se Se Ge Ge Se Se Ge Ge Se Se Ge Ge Se Se Ge Ge Se Se Ge Ge Se Se Ge Ge Se Se Ge Ge Se Se Ge Ge Se Se Ge Ge Se Se Ge Ge Se Se Ge Ge Se Se Ge Ge Se Se Ge Ge Se Se Ge Ge Se Se Ge Ge Se Se Ge Ge Se Se Ge Ge Se Se Ge Ge Se Se Ge Ge Se Se Ge Ge Se Se Ge Ge Se Se Ge Ge Se Se Ge Ge Se Se Ge Ge Se Se Ge Ge Se Se Ge Ge Se Se Ge", "substrate_atoms": 216, "positions_from_the_learned_potential_A": [[0.94, 5.98, 6.66], [3.6, 5.01, 6.65], [2.69, 8.1, 6.75], [0.02, 2.88, 6.75], [4.08, 9.48, 7.95], [1.41, 1.5, 7.95], [1.72, 6.98, 7.77], [4.39, 4.0, 7.77], [0.35, 7.93, 8.56], [3.02, 3.05, 8.56], [0.26, 10.81, 8.77], [2.93, 0.17, 8.77], [2.49, 5.89, 9.04], [5.16, 5.09, 9.03], [3.06, 8.44, 9.39], [0.4, 2.54, 9.39], [4.23, 1.21, 10.34], [1.56, 9.77, 10.34], [4.27, 6.88, 10.3], [1.6, 4.1, 10.3], [2.84, 2.59, 11.44], [0.17, 8.39, 11.44], [3.38, 5.15, 11.57], [0.71, 5.83, 11.57], [0.27, 0.19, 11.72], [2.94, 10.79, 11.73], [0.08, 3.07, 11.97], [2.74, 7.91, 11.97], [4.01, 3.94, 12.72], [1.34, 7.04, 12.72], [1.73, 1.27, 12.95], [4.4, 9.71, 12.95], [2.78, 3.24, 13.88], [0.12, 7.74, 13.88], [4.83, 4.93, 13.98], [2.16, 6.05, 13.98], [3.52, 0.56, 14.43], [0.85, 10.42, 14.43], [0.23, 2.25, 14.53], [2.89, 8.73, 14.53], [1.28, 4.22, 15.47], [3.95, 6.76, 15.47], [4.33, 1.55, 15.69], [1.67, 9.43, 15.69], [2.94, 2.42, 16.44], [0.27, 8.56, 16.44], [2.73, 5.29, 16.66], [0.07, 5.69, 16.66], [4.98, 0.34, 16.84], [2.31, 10.64, 16.84], [0.18, 2.9, 16.95], [2.85, 8.08, 16.95], [1.45, 6.67, 18.08], [4.12, 4.31, 18.08], [1.45, 1.48, 18.08], [4.12, 9.5, 18.08], [0.05, 8.08, 19.21], [2.72, 2.9, 19.21], [0.59, 10.64, 19.32], [3.26, 0.34, 19.32], [2.83, 5.69, 19.5], [0.16, 5.29, 19.5], [2.63, 8.56, 19.71], [5.3, 2.42, 19.71], [1.23, 9.43, 20.47], [3.9, 1.55, 20.47], [4.28, 6.76, 20.69], [1.61, 4.22, 20.69], [0.0, 8.73, 21.63], [2.67, 2.25, 21.63], [2.04, 10.42, 21.72], [4.71, 0.56, 21.72], [0.74, 6.05, 22.17], [3.4, 4.93, 22.17], [2.78, 7.74, 22.27], [0.11, 3.24, 22.27], [3.83, 9.71, 23.21], [1.17, 1.27, 23.21], [1.55, 7.04, 23.43], [4.22, 3.94, 23.43], [0.16, 7.9, 24.21], [2.82, 3.08, 24.15], [5.28, 10.78, 24.45], [2.61, 0.19, 24.47], [2.21, 5.84, 24.58], [4.87, 5.15, 24.59], [2.73, 8.39, 24.74], [0.07, 2.59, 24.71], [4.03, 1.17, 25.86], [1.35, 9.81, 25.81], [4.01, 6.9, 25.84], [1.36, 4.04, 25.81], [2.55, 2.52, 26.8], [5.16, 8.45, 26.84], [3.1, 5.1, 27.1], [0.52, 5.88, 27.04], [10.67, 0.15, 27.29], [2.66, 10.75, 27.42], [5.3, 3.05, 27.64], [2.59, 7.87, 27.69], [3.89, 4.01, 28.34], [1.09, 7.08, 28.24], [1.5, 1.42, 28.27], [4.2, 9.53, 28.35], [2.85, 2.99, 29.37], [5.58, 8.04, 29.44], [4.58, 5.08, 29.46], [1.66, 6.03, 29.57], [6.27, 5.98, 6.66], [8.94, 5.01, 6.65], [8.02, 8.1, 6.75], [5.35, 2.88, 6.75], [9.41, 9.48, 7.95], [6.74, 1.5, 7.95], [7.06, 6.98, 7.77], [9.72, 4.0, 7.77], [5.69, 7.93, 8.56], [8.35, 3.05, 8.56], [5.59, 10.81, 8.77], [8.26, 0.17, 8.77], [7.83, 5.89, 9.04], [10.49, 5.09, 9.03], [8.4, 8.44, 9.39], [5.73, 2.54, 9.39], [9.56, 1.21, 10.34], [6.9, 9.77, 10.34], [9.6, 6.88, 10.3], [6.93, 4.1, 10.3], [8.17, 2.59, 11.44], [5.5, 8.39, 11.44], [8.71, 5.15, 11.57], [6.04, 5.83, 11.57], [5.61, 0.19, 11.72], [8.28, 10.79, 11.73], [5.41, 3.07, 11.97], [8.08, 7.91, 11.97], [9.35, 3.94, 12.72], [6.68, 7.04, 12.72], [7.06, 1.27, 12.95], [9.73, 9.71, 12.95], [8.12, 3.24, 13.88], [5.45, 7.74, 13.88], [10.16, 4.93, 13.98], [7.49, 6.05, 13.98], [8.85, 0.56, 14.43], [6.19, 10.42, 14.43], [5.56, 2.25, 14.53], [8.23, 8.73, 14.53], [6.62, 4.22, 15.47], [9.28, 6.76, 15.47], [9.67, 1.55, 15.69], [7.0, 9.43, 15.69], [8.27, 2.42, 16.44], [5.6, 8.56, 16.44], [8.07, 5.29, 16.66], [5.4, 5.69, 16.66], [10.31, 0.34, 16.84], [7.64, 10.64, 16.84], [5.52, 2.9, 16.95], [8.18, 8.08, 16.95], [6.78, 6.67, 18.08], [9.45, 4.31, 18.08], [6.78, 1.48, 18.08], [9.45, 9.5, 18.08], [5.38, 8.08, 19.21], [8.05, 2.9, 19.21], [5.92, 10.64, 19.32], [8.59, 0.34, 19.32], [8.17, 5.69, 19.5], [5.5, 5.29, 19.5], [7.96, 8.56, 19.71], [10.63, 2.42, 19.71], [6.56, 9.43, 20.47], [9.23, 1.55, 20.47], [9.62, 6.76, 20.69], [6.95, 4.22, 20.69], [5.34, 8.73, 21.63], [8.0, 2.25, 21.63], [7.38, 10.42, 21.72], [10.05, 0.56, 21.72], [6.07, 6.05, 22.17], [8.74, 4.93, 22.17], [8.11, 7.74, 22.27], [5.45, 3.24, 22.27], [9.17, 9.71, 23.21], [6.5, 1.27, 23.21], [6.89, 7.04, 23.43], [9.56, 3.94, 23.43], [5.5, 7.91, 24.18], [8.16, 3.07, 24.18], [10.63, 10.77, 24.43], [7.95, 0.19, 24.39], [7.54, 5.84, 24.58], [10.21, 5.14, 24.59], [8.09, 8.39, 24.74], [5.39, 2.58, 24.74], [9.32, 1.2, 25.76], [6.65, 9.75, 25.79], [9.32, 6.9, 25.81], [6.64, 4.08, 25.83], [7.96, 2.63, 26.87], [10.64, 8.32, 27.01], [8.42, 5.14, 26.99], [5.77, 5.9, 27.09], [5.33, 0.17, 27.48], [8.0, 10.86, 27.19], [10.59, 3.07, 27.61], [7.91, 7.96, 27.59], [9.13, 3.98, 28.22], [6.53, 6.99, 28.36], [6.89, 1.43, 28.29], [9.4, 9.64, 28.24], [8.22, 3.01, 29.41], [0.2, 8.25, 29.53], [9.9, 5.16, 29.27], [7.32, 5.94, 29.44], [5.73, 4.43, 54.79], [4.7, 2.6, 53.4], [7.94, 4.43, 53.46], [2.15, 2.6, 52.86], [7.49, 2.6, 51.77], [2.49, 4.42, 51.17], [9.97, 2.6, 51.06], [5.0, 4.42, 50.49], [10.28, 4.43, 49.34], [4.67, 2.59, 48.78], [7.81, 4.44, 48.63], [2.19, 2.6, 48.13], [7.52, 2.61, 46.9], [2.47, 4.43, 46.41], [10.0, 2.6, 46.26], [4.95, 4.41, 45.77], [10.29, 4.42, 44.54], [4.67, 2.59, 44.05], [7.81, 4.44, 43.9], [2.19, 2.6, 43.4], [7.52, 2.61, 42.17], [2.47, 4.43, 41.68], [10.0, 2.6, 41.53], [4.95, 4.41, 41.04], [10.29, 4.42, 39.81], [4.67, 2.59, 39.32], [7.81, 4.44, 39.17], [2.19, 2.6, 38.67], [7.52, 2.61, 37.44], [2.47, 4.43, 36.95], [9.99, 2.58, 36.73], [4.95, 4.43, 36.25], [10.31, 4.44, 35.03], [4.65, 2.57, 34.57], [7.83, 4.47, 34.39], [2.25, 2.53, 33.61], [7.43, 2.58, 32.74], [2.95, 4.49, 32.25], [9.9, 2.61, 32.33], [0.81, 4.6, 30.66], [5.73, 8.09, 54.79], [4.7, 6.26, 53.4], [7.94, 8.09, 53.46], [2.15, 6.26, 52.86], [7.49, 6.26, 51.77], [2.49, 8.08, 51.17], [9.97, 6.26, 51.06], [5.0, 8.08, 50.49], [10.28, 8.09, 49.34], [4.67, 6.25, 48.78], [7.81, 8.1, 48.63], [2.19, 6.26, 48.13], [7.52, 6.27, 46.9], [2.47, 8.09, 46.41], [10.0, 6.26, 46.26], [4.95, 8.08, 45.77], [10.29, 8.08, 44.54], [4.67, 6.25, 44.05], [7.81, 8.1, 43.9], [2.19, 6.26, 43.4], [7.52, 6.27, 42.17], [2.47, 8.09, 41.68], [10.0, 6.26, 41.53], [4.95, 8.08, 41.04], [10.29, 8.08, 39.81], [4.67, 6.25, 39.32], [7.81, 8.1, 39.17], [2.19, 6.26, 38.67], [7.52, 6.27, 37.44], [2.47, 8.09, 36.95], [10.0, 6.28, 36.76], [4.95, 8.06, 36.35], [10.34, 8.14, 35.07], [4.74, 6.32, 34.58], [7.88, 8.09, 34.31], [2.28, 6.3, 33.79], [7.67, 6.25, 32.56], [2.71, 8.11, 31.96], [10.22, 6.27, 32.18], [0.22, 8.53, 31.42], [5.73, 0.77, 54.79], [4.7, 9.92, 53.4], [7.94, 0.77, 53.46], [2.15, 9.92, 52.86], [7.49, 9.92, 51.77], [2.49, 0.76, 51.17], [9.97, 9.92, 51.06], [5.0, 0.76, 50.49], [10.28, 0.77, 49.34], [4.67, 9.91, 48.78], [7.81, 0.78, 48.63], [2.19, 9.92, 48.13], [7.52, 9.93, 46.9], [2.47, 0.77, 46.41], [10.0, 9.92, 46.26], [4.95, 0.75, 45.77], [10.29, 0.76, 44.54], [4.67, 9.91, 44.05], [7.81, 0.78, 43.9], [2.19, 9.92, 43.4], [7.52, 9.93, 42.17], [2.47, 0.77, 41.68], [10.0, 9.92, 41.53], [4.95, 0.75, 41.04], [10.29, 0.76, 39.81], [4.67, 9.91, 39.32], [7.81, 0.78, 39.17], [2.19, 9.92, 38.67], [7.52, 9.93, 37.44], [2.47, 0.77, 36.95], [10.0, 9.93, 36.83], [4.94, 0.82, 36.34], [10.24, 0.74, 35.01], [4.56, 9.92, 34.68], [7.71, 0.75, 34.47], [2.18, 10.03, 33.53], [6.73, 9.92, 33.03], [2.71, 0.76, 31.85], [8.05, 10.79, 30.59], [10.1, 1.09, 30.59]], "relaxed_positions_A": [[0.94, 5.98, 6.66], [3.6, 5.01, 6.65], [2.69, 8.1, 6.75], [0.02, 2.88, 6.75], [4.08, 9.48, 7.95], [1.41, 1.5, 7.95], [1.72, 6.98, 7.77], [4.39, 4.0, 7.77], [0.35, 7.93, 8.56], [3.02, 3.05, 8.56], [0.26, 10.81, 8.77], [2.93, 0.17, 8.77], [2.49, 5.89, 9.04], [5.16, 5.09, 9.03], [3.06, 8.44, 9.39], [0.4, 2.54, 9.39], [4.23, 1.21, 10.34], [1.56, 9.77, 10.34], [4.27, 6.88, 10.3], [1.6, 4.1, 10.3], [2.84, 2.59, 11.44], [0.17, 8.39, 11.44], [3.38, 5.15, 11.57], [0.71, 5.83, 11.57], [0.27, 0.19, 11.72], [2.94, 10.79, 11.73], [0.08, 3.07, 11.97], [2.74, 7.91, 11.97], [4.01, 3.94, 12.72], [1.34, 7.04, 12.72], [1.73, 1.27, 12.95], [4.4, 9.71, 12.95], [2.78, 3.24, 13.88], [0.12, 7.74, 13.88], [4.83, 4.93, 13.98], [2.16, 6.05, 13.98], [3.52, 0.56, 14.43], [0.85, 10.42, 14.43], [0.23, 2.25, 14.53], [2.89, 8.73, 14.53], [1.28, 4.22, 15.47], [3.95, 6.76, 15.47], [4.33, 1.55, 15.69], [1.67, 9.43, 15.69], [2.94, 2.42, 16.44], [0.27, 8.56, 16.44], [2.73, 5.29, 16.66], [0.07, 5.69, 16.66], [4.98, 0.34, 16.84], [2.31, 10.64, 16.84], [0.18, 2.9, 16.95], [2.85, 8.08, 16.95], [1.45, 6.67, 18.08], [4.12, 4.31, 18.08], [1.45, 1.48, 18.08], [4.12, 9.5, 18.08], [0.05, 8.08, 19.21], [2.72, 2.9, 19.21], [0.59, 10.64, 19.32], [3.26, 0.34, 19.32], [2.83, 5.69, 19.5], [0.16, 5.29, 19.5], [2.63, 8.56, 19.71], [5.3, 2.42, 19.71], [1.23, 9.43, 20.47], [3.9, 1.55, 20.47], [4.28, 6.76, 20.69], [1.61, 4.22, 20.69], [0.0, 8.73, 21.63], [2.67, 2.25, 21.63], [2.04, 10.42, 21.72], [4.71, 0.56, 21.72], [0.74, 6.05, 22.17], [3.4, 4.93, 22.17], [2.78, 7.74, 22.27], [0.11, 3.24, 22.27], [3.83, 9.71, 23.21], [1.17, 1.27, 23.21], [1.55, 7.04, 23.43], [4.22, 3.94, 23.43], [0.16, 7.91, 24.2], [2.82, 3.08, 24.14], [5.29, 10.78, 24.43], [2.62, 0.2, 24.45], [2.21, 5.83, 24.56], [4.87, 5.15, 24.57], [2.73, 8.39, 24.72], [0.07, 2.59, 24.69], [4.03, 1.17, 25.86], [1.35, 9.82, 25.82], [4.0, 6.9, 25.85], [1.37, 4.04, 25.83], [2.55, 2.49, 26.8], [5.18, 8.44, 26.85], [3.11, 5.1, 27.04], [0.5, 5.91, 27.03], [10.7, 0.18, 27.27], [2.69, 10.74, 27.41], [5.3, 3.03, 27.63], [2.62, 7.86, 27.68], [3.9, 4.04, 28.31], [1.1, 7.1, 28.25], [1.54, 1.39, 28.33], [4.23, 9.51, 28.37], [2.82, 3.08, 29.34], [5.62, 8.0, 29.42], [4.58, 5.14, 29.4], [1.62, 6.03, 29.56], [6.27, 5.98, 6.66], [8.94, 5.01, 6.65], [8.02, 8.1, 6.75], [5.35, 2.88, 6.75], [9.41, 9.48, 7.95], [6.74, 1.5, 7.95], [7.06, 6.98, 7.77], [9.72, 4.0, 7.77], [5.69, 7.93, 8.56], [8.35, 3.05, 8.56], [5.59, 10.81, 8.77], [8.26, 0.17, 8.77], [7.83, 5.89, 9.04], [10.49, 5.09, 9.03], [8.4, 8.44, 9.39], [5.73, 2.54, 9.39], [9.56, 1.21, 10.34], [6.9, 9.77, 10.34], [9.6, 6.88, 10.3], [6.93, 4.1, 10.3], [8.17, 2.59, 11.44], [5.5, 8.39, 11.44], [8.71, 5.15, 11.57], [6.04, 5.83, 11.57], [5.61, 0.19, 11.72], [8.28, 10.79, 11.73], [5.41, 3.07, 11.97], [8.08, 7.91, 11.97], [9.35, 3.94, 12.72], [6.68, 7.04, 12.72], [7.06, 1.27, 12.95], [9.73, 9.71, 12.95], [8.12, 3.24, 13.88], [5.45, 7.74, 13.88], [10.16, 4.93, 13.98], [7.49, 6.05, 13.98], [8.85, 0.56, 14.43], [6.19, 10.42, 14.43], [5.56, 2.25, 14.53], [8.23, 8.73, 14.53], [6.62, 4.22, 15.47], [9.28, 6.76, 15.47], [9.67, 1.55, 15.69], [7.0, 9.43, 15.69], [8.27, 2.42, 16.44], [5.6, 8.56, 16.44], [8.07, 5.29, 16.66], [5.4, 5.69, 16.66], [10.31, 0.34, 16.84], [7.64, 10.64, 16.84], [5.52, 2.9, 16.95], [8.18, 8.08, 16.95], [6.78, 6.67, 18.08], [9.45, 4.31, 18.08], [6.78, 1.48, 18.08], [9.45, 9.5, 18.08], [5.38, 8.08, 19.21], [8.05, 2.9, 19.21], [5.92, 10.64, 19.32], [8.59, 0.34, 19.32], [8.17, 5.69, 19.5], [5.5, 5.29, 19.5], [7.96, 8.56, 19.71], [10.63, 2.42, 19.71], [6.56, 9.43, 20.47], [9.23, 1.55, 20.47], [9.62, 6.76, 20.69], [6.95, 4.22, 20.69], [5.34, 8.73, 21.63], [8.0, 2.25, 21.63], [7.38, 10.42, 21.72], [10.05, 0.56, 21.72], [6.07, 6.05, 22.17], [8.74, 4.93, 22.17], [8.11, 7.74, 22.27], [5.45, 3.24, 22.27], [9.17, 9.71, 23.21], [6.5, 1.27, 23.21], [6.89, 7.04, 23.43], [9.56, 3.94, 23.43], [5.5, 7.92, 24.18], [8.16, 3.07, 24.18], [10.63, 10.78, 24.42], [7.96, 0.2, 24.38], [7.54, 5.84, 24.56], [10.21, 5.15, 24.57], [8.09, 8.39, 24.72], [5.39, 2.58, 24.72], [9.33, 1.21, 25.76], [6.65, 9.75, 25.8], [9.33, 6.92, 25.84], [6.63, 4.07, 25.85], [7.93, 2.62, 26.9], [10.64, 8.35, 26.99], [8.45, 5.1, 26.93], [5.78, 5.89, 27.03], [5.36, 0.13, 27.42], [8.02, 10.86, 27.17], [10.62, 3.12, 27.52], [7.93, 7.94, 27.59], [9.15, 3.95, 28.16], [6.54, 6.96, 28.33], [6.87, 1.38, 28.31], [9.42, 9.67, 28.27], [8.45, 2.75, 29.42], [0.2, 8.24, 29.51], [9.82, 5.1, 29.26], [7.3, 5.83, 29.35], [5.69, 4.43, 54.7], [4.66, 2.6, 53.31], [7.9, 4.43, 53.37], [2.11, 2.59, 52.77], [7.45, 2.6, 51.68], [2.46, 4.42, 51.08], [9.93, 2.6, 50.97], [4.96, 4.41, 50.4], [10.24, 4.43, 49.25], [4.63, 2.59, 48.69], [7.77, 4.43, 48.54], [2.15, 2.6, 48.04], [7.49, 2.6, 46.82], [2.44, 4.42, 46.32], [9.96, 2.59, 46.17], [4.92, 4.41, 45.68], [10.25, 4.41, 44.45], [4.63, 2.59, 43.96], [7.77, 4.43, 43.81], [2.15, 2.6, 43.32], [7.49, 2.6, 42.09], [2.44, 4.42, 41.59], [9.96, 2.59, 41.44], [4.92, 4.41, 40.95], [10.25, 4.41, 39.72], [4.63, 2.59, 39.23], [7.77, 4.43, 39.08], [2.15, 2.6, 38.59], [7.49, 2.6, 37.36], [2.44, 4.42, 36.86], [9.96, 2.56, 36.68], [4.91, 4.41, 36.17], [10.31, 4.42, 35.01], [4.63, 2.57, 34.47], [7.81, 4.47, 34.42], [2.26, 2.44, 33.4], [7.43, 2.59, 32.77], [2.95, 4.51, 32.17], [9.94, 2.56, 32.38], [0.83, 4.57, 30.72], [5.69, 8.09, 54.7], [4.66, 6.26, 53.31], [7.9, 8.09, 53.37], [2.11, 6.25, 52.77], [7.45, 6.26, 51.68], [2.46, 8.08, 51.08], [9.93, 6.26, 50.97], [4.96, 8.07, 50.4], [10.24, 8.09, 49.25], [4.63, 6.25, 48.69], [7.77, 8.09, 48.54], [2.15, 6.26, 48.04], [7.49, 6.26, 46.82], [2.44, 8.08, 46.32], [9.96, 6.25, 46.17], [4.92, 8.07, 45.68], [10.25, 8.07, 44.45], [4.63, 6.25, 43.96], [7.77, 8.09, 43.81], [2.15, 6.26, 43.32], [7.49, 6.26, 42.09], [2.44, 8.08, 41.59], [9.96, 6.25, 41.44], [4.92, 8.07, 40.95], [10.25, 8.07, 39.72], [4.63, 6.25, 39.23], [7.77, 8.09, 39.08], [2.15, 6.26, 38.59], [7.49, 6.26, 37.36], [2.44, 8.08, 36.86], [9.99, 6.26, 36.72], [4.92, 8.04, 36.3], [10.36, 8.15, 35.07], [4.71, 6.31, 34.5], [7.85, 8.06, 34.37], [2.26, 6.31, 33.78], [7.64, 6.25, 32.6], [2.72, 8.07, 31.89], [10.24, 6.25, 32.2], [0.24, 8.51, 31.44], [5.69, 0.77, 54.7], [4.66, 9.92, 53.31], [7.9, 0.77, 53.37], [2.11, 9.91, 52.77], [7.45, 9.92, 51.68], [2.46, 0.76, 51.08], [9.93, 9.92, 50.97], [4.96, 0.75, 50.4], [10.24, 0.77, 49.25], [4.63, 9.91, 48.69], [7.77, 0.77, 48.54], [2.15, 9.92, 48.04], [7.49, 9.92, 46.82], [2.44, 0.76, 46.32], [9.96, 9.91, 46.17], [4.92, 0.75, 45.68], [10.25, 0.75, 44.45], [4.63, 9.91, 43.96], [7.77, 0.77, 43.81], [2.15, 9.92, 43.32], [7.49, 9.92, 42.09], [2.44, 0.76, 41.59], [9.96, 9.91, 41.44], [4.92, 0.75, 40.95], [10.25, 0.75, 39.72], [4.63, 9.91, 39.23], [7.77, 0.77, 39.08], [2.15, 9.92, 38.59], [7.49, 9.92, 37.36], [2.44, 0.76, 36.86], [9.97, 9.93, 36.8], [4.91, 0.83, 36.27], [10.2, 0.71, 34.95], [4.53, 9.92, 34.62], [7.65, 0.73, 34.49], [2.23, 10.11, 33.3], [6.69, 9.87, 33.05], [2.89, 0.73, 31.52], [7.99, 10.8, 30.55], [9.77, 1.48, 30.29]], "largest_force_eV_per_A": 0.048}, "notes_on_the_results": {"warnings": ["The joined cell has rearranged, moving an atom of Se in GeSe by 2.6 Å, and another search could end elsewhere.", "The calculated cell of GeSe differs in shape from its measured one by over 5%, so the fit and the strains may not be the real crystal's."]}, "run_times": ["structure search with the learned potential PET-MAD and D3 (336 atoms): 928 s on 16 vCPUs (Intel Xeon).", "r²SCAN+rVV10 potentials and edges of a bulk crystal in our DFT code, 2 runs (8 to 36 atoms): 7 to 29 s each on 16 vCPUs (AMD EPYC, Intel Xeon).", "HSE06 band edges of a bulk crystal in our DFT code (36 atoms): 14 s on 60 vCPUs (AMD EPYC).", "HSE06 band edges of a bulk crystal in our DFT code (8 atoms): 10 s on 16 vCPUs (AMD EPYC).", "r²SCAN+rVV10 relaxation of a slab in our DFT code, 3 runs (120 to 336 atoms): 351 to 5,218 s each on 16 vCPUs (Intel Xeon).", "r²SCAN+rVV10 single point of a slab in our DFT code, 3 runs (120 to 336 atoms): 181 to 1,137 s each on 16 vCPUs (Intel Xeon)."]}